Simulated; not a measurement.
{"formula": "K3LuV2O8", "space_group": "P-3m1", "property": "Seebeck coefficient against doping and temperature", "of": {"carriers": "electrons"}, "method": {"name": "Boltzmann equation at a constant relaxation time, on HSE06's bands with spin–orbit coupling, as our own script fitted them to its levels and r²SCAN's", "program": "The DFT code and BoltzTraP2 26.3.1", "known_error": "In our only tests with gaps over 1 eV in r²SCAN, on three oxides and TiCoSb, whose gaps reach 2.2 eV, it fell short of all 14 measured coefficients, typically by a third."}, "notes": ["BoltzTraP2 interpolated the bands from 104 k-points that symmetry leaves distinct, and misses further points near the edges by about 2 meV.", "Each mass is that of one parabolic band with as many electrons and the same conductivity or Seebeck coefficient.", "The values without an axis are for grains of all orientations side by side.", "While one sign of carrier conducts, the coefficient depends on how the relaxation time changes with energy, and not on its length. The second set of values has scattering in proportion to the density of states, which in doped crystals missed measurements by more, nearly always falling short, and sometimes had the wrong sign.", "Doping only moves the Fermi level in the static crystal's bands, which is crude at 10²¹ per cm³. Phonon drag and polarons are left out, and whether the crystal can be so doped or so heated isn't calculated.", "The remaining notes are on the crystal's structure and ground state.", "In a chromate or an alkali metal's vanadate, the gap in r²SCAN can be too wide, as four were by 15 to 23% in our tests."], "caution": "Some of these results are doubtful; see the notes after them.", "structure": {"cell": {"a": 5.866, "c": 7.486}, "sites": [["K", "1a", 0, 0, 0], ["K", "2d", "1/3", "2/3", 0.3179], ["Lu", "1b", 0, 0, 0.5], ["V", "2d", "1/3", "2/3", 0.7573], ["O", "2d", "1/3", "2/3", 0.9769], ["O", "6i", 0.1736, 0.8264, 0.6752]], "relaxed_in": "r²SCAN", "starting_structure": "a measured one from the Crystallography Open Database"}, "values": {"net_doping_per_cm3": [1e+18, 1e+19, 1e+20, 1e+21], "seebeck_coefficient_microvolt_per_K": {"300 K": [-597, -400, -218, -82], "600 K": [-711, -513, -318, -144], "900 K": [-766, -568, -371, -182]}, "seebeck_coefficient_with_scattering_by_density_of_states_microvolt_per_K": {"300 K": [-502, -307, -133, -29], "600 K": [-620, -423, -231, -73], "900 K": [-688, -490, -294, -116]}, "seebeck_coefficient_by_axis_microvolt_per_K": {"a": {"300 K": [-601, -405, -223, -88], "600 K": [-717, -519, -325, -150], "900 K": [-771, -573, -376, -186]}, "c": {"300 K": [-578, -381, -196, -42], "600 K": [-670, -472, -276, -100], "900 K": [-727, -529, -332, -147]}}, "conductivity_over_relaxation_time_1e18_per_ohm_m_s": {"300 K": [0.016, 0.16, 1.5, 12], "600 K": [0.012, 0.12, 1.2, 10], "900 K": [0.0097, 0.096, 0.95, 8.4]}, "conductivity_over_relaxation_time_by_axis_1e18_per_ohm_m_s": {"a": {"300 K": [0.02, 0.19, 1.9, 16], "600 K": [0.016, 0.16, 1.6, 14], "900 K": [0.013, 0.13, 1.3, 11]}, "c": {"300 K": [0.0087, 0.086, 0.8, 4.5], "600 K": [0.0053, 0.053, 0.5, 3.3], "900 K": [0.0034, 0.034, 0.33, 2.5]}}, "fermi_level_above_the_conduction_band_bottom_eV": {"300 K": [-0.11, -0.05, 0.02, 0.13], "600 K": [-0.29, -0.17, -0.05, 0.1], "900 K": [-0.5, -0.32, -0.14, 0.06]}, "conductivity_mass_in_electron_masses": {"300 K": [1.8, 1.8, 1.8, 2.3], "600 K": [2.3, 2.3, 2.3, 2.7], "900 K": [2.9, 2.9, 3.0, 3.4]}, "seebeck_mass_in_electron_masses": {"300 K": [2.2, 2.3, 2.4, 2.9], "600 K": [2.7, 2.7, 2.7, 2.9], "900 K": [2.8, 2.8, 2.8, 2.7]}, "highest_power_factor_over_relaxation_time_1e10_W_per_m_K2_s": {"300 K": 9.3, "600 K": 22, "900 K": 28}, "doping_at_that_power_factor_per_cm3": {"300 K": 4e+20, "600 K": 8e+20, "900 K": 1e+21}, "seebeck_coefficient_at_that_power_factor_microvolt_per_K": {"300 K": -125, "600 K": -157, "900 K": -182}, "gap_of_these_bands_eV": 4.98}, "ground_state": {"method": "r²SCAN", "program": "dft", "energy_above_hull_meV_per_atom": 0, "magnetic_order": "none"}, "notes_on_the_results": {"notes": ["The bands are r²SCAN's, corrected by a fit to HSE06's own levels at 60 k-points. Near the edges the fit misses a point that is left out of it by about 19 meV, on average.", "The bands have a gap of 4.98 eV, against a gap of 3.78 eV in r²SCAN with spin–orbit coupling.", "Within 0.3 eV of their bottom, the conduction bands have minima at Γ (one valley) and at Γ (one valley, 0.04 eV higher). Near the valence band's top the fit misses one of HSE06's own levels by 61 meV.", "The highest power factor is sought among the dopings of 10¹⁷ to 10²¹ per cm³ that give the coefficient the carriers' own sign, and leave the Fermi level within 0.5 eV of the gap. At 900 K it is still rising at one of those limits."]}, "run_times": {"this_property": ["r²SCAN+SOC single point with band energies, 4 runs (14 atoms, 48 k-points): from 14 s (bands at 6 k-points) to 21 s (bands at 71 k-points) on 16 vCPUs (AMD EPYC), summing to 69 s.", "Gaussian-process model of a hybrid's correction to the bands, 5 runs: 1 to 3 s each on 4 vCPUs (AMD EPYC), summing to 10 s.", "HSE06+SOC single point with band energies, 4 runs (14 atoms, 18 k-points, light settings): from 1.8 min (bands at 12 k-points) to 2.8 min (bands at 18 k-points) on 16 vCPUs (AMD EPYC), summing to 8.8 min.", "BoltzTraP2, band interpolation and Boltzmann transport (14 atoms, 11 bands, 104 irreducible k-points): 6 s on 4 vCPUs (AMD EPYC).", "BoltzTraP2, band interpolation and search for valleys (14 atoms, 11 bands, 104 irreducible k-points): 3 s on 4 vCPUs (AMD EPYC).", "Together these used 2.7 vCPU-hours."]}}